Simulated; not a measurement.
{"step": "Rh(cyclo[CCHCHCHCH])* → Rh* + cyclo[CCHCHCHCH]*", "face": "Rh(211)", "about": "Part of a network of reactions for the thermal atomic layer deposition of Rh on itself. The slab was cut from the crystal at rev-vdW-DF2's lattice (a = 3.811 Å), and is 8.4 Å thick, with its lowest 50% of atoms held. It has (111) terraces three atoms wide, between (100) steps. In rev-vdW-DF2's tests of this slab with Cl, CO and an adatom, a finer k-mesh than the energies' moved an energy of adsorption by up to 0.02 eV (1.3%), a wider cell (where the site was the same) by 0.006 eV (0.4%), and more held layers by 0.03 eV (1.7%), where the percentages are of those energies' mean size. The clean slab has no moment in rev-vdW-DF2, but r²SCAN+rVV10 has a magnetic state that is 2 meV an atom lower, which isn't used.", "method": "Plane-wave PAW DFT in our DFT code. rev-vdW-DF2 made the structures and vibrations, from starts that learned potentials proposed, and r²SCAN+rVV10, optB88-vdW and RPBE are single points on those structures. optB88-vdW is close kin to rev-vdW-DF2, so their agreement shows little, and RPBE has no dispersion, so it binds large fragments too weakly. A star marks what is adsorbed. Each fragment is alone in its cell on a clean face, where a film that grows is crowded and rough. Energies are electronic, with no zero-point energy unless they say so. The slab is Rh72, with its lowest 36 atoms held, in a cell of 1.07 nm² by 25 Å, with a dipole correction. Its k-mesh is 2×2 shifted for structures and 3×3 for energies, which are extrapolated from a Gaussian smearing of 0.2 eV. Each energy had a search for lower electronic states. rev-vdW-DF2's also tested for a magnet, and the other methods have spin only where it found one. Wavenumbers are with the slab held still, so by the reduced mass the stretch of a bond to one of its atoms is too low, by up to about half where that atom is much the lighter. Reactants and products are each at their lowest found, and apart, from runs that aren't among those timed here. Atoms count as bonded within 1.22 times the sum of their covalent radii plus 0.1 Å, and hollows of different stacking aren't told apart.", "search": "The learned potential PET-MAD began 32 scans, and refined the lowest, which it also tried at 24 other places. Another learned potential climbed from 32 copies of the lowest tops. DFT tried 4 of the lowest paths, and a lower one may exist. Moves between sites and conformers are taken to be faster than the step. One calculator jumped between all these structures, which is the likely cause of any warning on its trajectory's energy.", "known_errors": ["Against 15 barriers of small molecules on Ru, Rh, Ir and NiAl, derived from measurements (three are those of functionals that match molecular beams, one of them RPBE), the mean absolute error was 0.41 eV (46% of the mean size) in rev-vdW-DF2, 0.50 (55%) in r²SCAN+rVV10, 0.35 (39%) in optB88-vdW and 0.16 (18%) in RPBE. On average rev-vdW-DF2 put the 7 from the gas 0.56 eV (77%) too low, the 5 splittings on the surface 0.29 eV (31%) too low and the 3 recombinations 0.28 eV (22%) too high. In rev-vdW-DF2, 29 differences between them of over 0.2 eV (0.87 on average) were 58% off, and 86% had the right sign. So rev-vdW-DF2 missed our pass mark (0.2 eV and 25%, with differences under 50% off and 85% right in sign). RPBE met it. Trends between faces are barely tested. No measured case had a halogen, a precursor or a large ligand, or was on Mo or a silicide.", "In all 26 whole reactions that were checked against tabulated enthalpies (of metal halides, carbonyls and RuO₄), all four methods put the way from the gaseous precursor to the film too far uphill, by a mean 1.6 to 1.9 eV a molecule (47% to 57% of the mean size). Their spread doesn't show this error, and how it's shared among the steps is unknown.", "A random 162 steps were searched again on PET-MAD alone, about three times as hard and from another seed. In rev-vdW-DF2 its top was over 0.1 eV lower (about 14% of a typical barrier) in 24, and that much higher in 11. Only 10 of the lower ones were converged saddles that lead to the products, and those were at most 0.5 eV lower.", "As a test of the program alone, VASP made r²SCAN+rVV10 single points on the same structures for 1099 steps of smaller fragments without spin. Its barriers differed from our DFT code's by a mean 0.004 eV (0.6% of their mean size), and by at most 0.03."], "outcome": "The top is a saddle that was converged on DFT's forces, with a negative curvature along its mode. DFT relaxations from its two sides gave the structures before and after it. Those could stop at 0.05 eV/Å, so either may be a shelf and no true minimum.", "top_above_the_reactants_eV": {"rev-vdW-DF2": 0.95, "r²SCAN+rVV10": 0.97, "optB88-vdW": 0.92, "RPBE": 0.87, "range": "0.10 eV, 11% of their mean size (0.05 eV without RPBE)"}, "reaction_energy_eV": {"rev-vdW-DF2": 0.07, "r²SCAN+rVV10": -0.04, "optB88-vdW": 0.12, "RPBE": 0.33, "range": "0.37 eV, 264% of their mean size (0.16 eV without RPBE)", "signs": "differ"}, "rates": {"about": "By transition-state theory, at kT/h over the highest in free energy of the top and the two sides, with no tunnelling, diffusion or count of equivalent paths. Where two fragments meet, a constant is per site, and is to be multiplied by both coverages. The adsorbate's atoms vibrate harmonically on a rigid slab, with imaginary modes and those under 50 cm⁻¹ raised to that, which understates the entropy of what is loosely bound.", "°C": [200, 300, 400], "forward": {"rev-vdW-DF2_zero_point_change_to_the_top_eV": 0.0, "rev-vdW-DF2_prefactor_over_the_top_at_300_°C_per_s": "9.4e+12", "log10_rate_constant_per_s": {"rev-vdW-DF2": [2.8, 4.6, 5.9], "r²SCAN+rVV10": [2.6, 4.4, 5.7], "optB88-vdW": [3.2, 4.9, 6.2], "RPBE": [3.7, 5.4, 6.5], "range": [1.1, 1.0, 0.8], "range_without_RPBE": [0.6, 0.5, 0.5]}}, "backward": {"rev-vdW-DF2_zero_point_change_to_the_top_eV": 0.02, "rev-vdW-DF2_prefactor_over_the_top_at_300_°C_per_s": "6.8e+12", "log10_rate_constant_per_s": {"rev-vdW-DF2": [3.1, 4.9, 6.1], "r²SCAN+rVV10": [1.7, 3.7, 5.1], "optB88-vdW": [4.0, 5.6, 6.7], "RPBE": [6.9, 7.9, 8.7], "range": [5.2, 4.2, 3.6], "range_without_RPBE": [2.3, 1.9, 1.6]}}}, "in_rev-vdW-DF2": {"apart": {"Rh(cyclo[CCHCHCHCH])*": "Rh to 5 Rh; C to 1 Rh (×5)", "Rh*": "Rh to 5 Rh", "cyclo[CCHCHCHCH]*": "C to 3 Rh; C to 1 Rh (×4)"}, "along_the_path": {"before": {"eV_against_the_top_on_the_structures_mesh": -0.6, "parting_Rh1–C2_Å": 2.02, "bonded": "Rh to 5 Rh; C to 1 Rh (×5)"}, "top": {"eV_against_the_top_on_the_structures_mesh": 0.0, "parting_Rh1–C2_Å": 2.54, "bonded": "Rh to 5 Rh; C to 2 Rh; C to 1 Rh (×4)"}, "after": {"eV_against_the_top_on_the_structures_mesh": -0.27, "parting_Rh1–C2_Å": 3.33, "bonded": "Rh to 5 Rh; C to 2 Rh; C to 1 Rh (×4)"}}, "at_the_top": {"bonds_to_the_slab_Å": {"Rh1–Rh(s)": [2.54, 2.55, 2.67, 2.7, 2.72], "C2–Rh(s)": [2.05, 2.34], "C3–Rh(s)": [2.26], "C5–Rh(s)": [2.23], "C7–Rh(s)": [2.23], "C9–Rh(s)": [2.3]}, "own_bonds_Å": {"Rh1–C2": 2.54, "C2–C3": 1.46, "C3–C5": 1.43, "C5–C7": 1.43, "C2–C9": 1.47, "C7–C9": 1.43}, "bader_charge_e": -0.21, "bader_charges_e": {"Rh1": 0.05, "C2": -0.24, "C3": -0.09, "C5": -0.08, "C7": -0.08, "C9": -0.08}, "work_function_eV": {"clean": 5.15, "with_it": 4.47}, "d_band_centre_of_the_bonded_atoms_when_clean_eV": -1.73, "largest_move_of_a_slab_atom_Å": 0.27, "wavenumbers_cm-1": "130i 89 98 121 167 177 253 277 313 514 530 769 782 788 793 841 873 955 1001 1032 1060 1116 1239 1281 1349 1367 3031 3124 3130 3145", "structure_Å": "Rh1 0.00 0.00 0.81; C2 0.86 -2.28 1.52; C3 2.31 -2.25 1.46; H4 2.91 -1.41 1.11; C5 2.86 -3.44 2.06; H6 3.92 -3.64 2.20; C7 1.76 -4.26 2.48; H8 1.84 -5.22 2.99; C9 0.55 -3.55 2.18; H10 -0.45 -3.91 2.43; Rh(s) -1.11 1.08 -1.37; Rh(s) 1.00 -0.63 -1.44; Rh(s) 1.31 1.89 -0.65; Rh(s) -0.52 -2.37 0.00; Rh(s) -2.49 -0.66 0.02; Rh(s) 1.70 -4.06 0.26"}}, "doubts": ["Some of these results are doubtful; see the notes after them."], "notes_on_the_results": {"doubts": ["Rh(cyclo[CCHCHCHCH])* has a ring that lies on the slab, and holds its Rh by only one carbon, so it's well on the way to splitting."]}, "run_times": ["a search for a fragment's poses with the learned potential PET-MAD (82 atoms): 774 s on 16 vCPUs (Intel Xeon).", "a search for a step's saddles with the learned potential PET-MAD (82 atoms): 1,555 s on 16 vCPUs (Intel Xeon).", "rev-vdW-DF2 search for a saddle and its ends in our DFT code, with the learned potential PET-MAD choosing the steps, 2 runs (82 atoms): 1,623 to 3,242 s each on 16 vCPUs (Intel Xeon).", "rev-vdW-DF2 relaxation of a slab in our DFT code (72 atoms): 34 s on 16 vCPUs (AMD EPYC).", "rev-vdW-DF2 single point on a slab in our DFT code, with a search for lower electronic states, 3 runs (72 to 82 atoms): 25 to 389 s each on 16 vCPUs (AMD EPYC).", "r²SCAN+rVV10 single point on a slab in our DFT code, with a search for lower electronic states, 2 runs (72 to 82 atoms): 122 to 193 s each on 16 vCPUs (AMD EPYC).", "optB88-vdW single point on a slab in our DFT code, with a search for lower electronic states, 2 runs (72 to 82 atoms): 38 to 101 s each on 16 vCPUs (AMD EPYC, Intel Xeon).", "RPBE single point on a slab in our DFT code, with a search for lower electronic states, 2 runs (72 to 82 atoms): 29 to 55 s each on 16 vCPUs (AMD EPYC).", "searches for saddles and their ends with a learned potential, and not DFT (82 atoms): 46 s on one shared H100.", "rev-vdW-DF2 force constants of an adsorbate by finite differences in our DFT code, 2 runs (82 atoms): 576 to 1,015 s each on 16 vCPUs (AMD EPYC)."]}